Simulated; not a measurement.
{"formula": "Cr4SnSe8", "space_group": "F-43m", "property": "lattice thermal conductivity", "of": {"temperature_K": 300}, "method": {"name": "the phonons' Boltzmann equation with three-phonon, four-phonon and isotope scattering but none by electrons or spins, and wave-like tunnelling between branches, on forces from r²SCAN", "program": "The DFT code, phono3py 4.13 and FourPhonon 1.3, with our own scripts for the force constants", "known_error": "In our test on six metals, against the lattice's part in published calculations that have the electrons' scattering, three came within 15% and three were about 2 to 4 times too high, and four carbides and nitrides that we checked for their high values were 4 to 9 times too high."}, "notes": ["The crystal is taken as perfectly ordered, and any mixing of its elements on one kind of site, as in a solid solution, would usually lower the conductivity, and greatly if their masses differ widely.", "The conductivity is a mean over directions, for the perfect lattice as it is at 0 K, whether or not that survives to this temperature.", "The force constants were fitted to the forces in 60 randomly displaced supercells, without the long-range forces of Born charges, which need a gap.", "The forces are those of the ferromagnetic state that was calculated, at 0 K. Heat that the spins carry is left out, and so is their scattering of phonons. That scattering would lower the lattice's part, above all where the spins are disordered.", "In r²SCAN the crystal has no gap, or one of under 0.1 eV. Heat that electrons carry, which is most of a good metal's, is left out, and so is their scattering of phonons. In our test, InAs, InSb and black phosphorus, whose calculated gaps are under 0.1 eV, came within 13% of their measured conductivities. Cu, TiC and θ-TaN came within 15% of the lattice's part in published calculations that have that scattering, but W was 4 times as high. Al was about 2 to 3.5 times as high as published even without it. TiN, HfN, TaC and NbC, which were checked for their high values, were 4 to 9 times as high as published lattice parts.", "The strongest bonds set the cubic forces' share, which says little of a loosely held atom.", "The carriers' medians are weighted by the heat that each mode carries, and that of the free path needn't be the product of the other two. These medians follow whichever modes still carry the heat, so more scattering can raise them.", "Branches are counted from the lowest at each wavevector.", "The phonons' mesh has 729 wavevectors, and a listed mode's share of the heat is that of all its equivalent wavevectors together. The modes nearest Γ also stand for the longer waves that the mesh misses, so their shares, and those of the lowest frequencies, depend on the mesh.", "Tunnelling between branches is in the conductivity, and is left out of the shares of the heat and of the medians.", "An element's sites are numbered in the order in which the structure lists them.", "The heat capacity and the diffusivity too are the vibrations' alone.", "The supercells' electrons are smeared by 0.2 eV, which weakens any anomaly that comes from the Fermi surface.", "Wavevectors q are in the reciprocal axes of the conventional cell.", "The values leave out spin–orbit coupling.", "The remaining notes are on the crystal's structure and ground state.", "Without a U, r²SCAN can turn an insulating sulfide or selenide with moments into a metal, as r²SCAN did GaV₄S₈ in our tests, though most such metals had no gap in HSE06 either.", "r²SCAN can give a metal moments that are too large, or that the real one lacks, and can choose the wrong order."], "caution": "The crystal's structure or ground state is in some doubt; see the notes after the results.", "structure": {"cell": {"a": 10.675}, "sites": [["Cr", "16e", 0.3836, 0.3836, 0.3836], ["Sn", "4a", 0, 0, 0], ["Se", "16e", 0.1392, 0.1392, 0.1392], ["Se", "16e", 0.6156, 0.6156, 0.6156]], "relaxed_in": "r²SCAN", "starting_structure": "a calculated one, made by putting other elements into a structure from the Materials Project or the Crystallography Open Database and relaxing it with the learned potential PET-OMat"}, "values": {"conductivity_W_per_m_K": 7.0, "isotopically_pure_conductivity_W_per_m_K": 7.1, "conductivity_in_100_nm_grains_W_per_m_K": 3.4, "frequency_below_which_heat_is_carried_in_100_nm_grains_cm-1": {"50%": 49, "90%": 98}, "percent_of_heat_by_the_lowest_three_branches_in_100_nm_grains": 77, "lattice_thermal_diffusivity_mm2_per_s": 4.2, "isochoric_heat_capacity_MJ_per_m3_K": 1.66, "heat_carriers": {"median_free_path_nm": 100, "median_speed_km_per_s": 2.0, "median_lifetime_ps": 37, "percent_of_heat_capacity_that_carries_half_the_heat": 0.87}, "frequency_below_which_heat_is_carried_cm-1": {"50%": 38, "90%": 77}, "percent_of_heat_by_frequency_cm-1": {"0 to 20": 16, "20 to 30": 22, "30 to 40": 13, "40 to 50": 19, "50 to 60": 12, "60 to 70": 6, "70 to 80": 3, "80 to 90": 2, "90 to 100": 3, "over 100": 4}, "percent_of_heat_by_branch": {"1": 26, "2": 36, "3": 26, "4": 1, "5": 2, "6": 1, "7 to 39": 7}, "modes_that_carry_the_most_heat": [{"branch": 3, "at": "q = (1/9, 1/9, 1/9)", "equivalent_wavevectors": 8, "frequency_cm-1": 25, "speed_km_per_s": 4.1, "lifetime_ps": 110, "percent_of_heat": 7.4}, {"branch": 1, "at": "q = (1/9, 1/9, 1/9)", "equivalent_wavevectors": 8, "frequency_cm-1": 12, "speed_km_per_s": 2.0, "lifetime_ps": 340, "percent_of_heat": 5.3}, {"branch": 2, "at": "q = (1/9, 1/9, 1/9)", "equivalent_wavevectors": 8, "frequency_cm-1": 12, "speed_km_per_s": 2.0, "lifetime_ps": 340, "percent_of_heat": 5.3}, {"branch": 3, "at": "q = (1/3, 1/9, 1/9)", "equivalent_wavevectors": 24, "frequency_cm-1": 44, "speed_km_per_s": 3.6, "lifetime_ps": 35, "percent_of_heat": 3.8}, {"branch": 2, "at": "q = (2/9, 2/9, 0)", "equivalent_wavevectors": 12, "frequency_cm-1": 24, "speed_km_per_s": 2.4, "lifetime_ps": 130, "percent_of_heat": 3.5}, {"branch": 2, "at": "q = (1/3, 1/9, 1/9)", "equivalent_wavevectors": 24, "frequency_cm-1": 26, "speed_km_per_s": 2.1, "lifetime_ps": 84, "percent_of_heat": 3.2}, {"branch": 3, "at": "q = (2/9, 0, 0)", "equivalent_wavevectors": 6, "frequency_cm-1": 26, "speed_km_per_s": 3.6, "lifetime_ps": 85, "percent_of_heat": 3.1}, {"branch": 1, "at": "q = (1/3, 1/9, 1/9)", "equivalent_wavevectors": 24, "frequency_cm-1": 25, "speed_km_per_s": 2.3, "lifetime_ps": 66, "percent_of_heat": 2.9}], "heat_capacity_weighted_anharmonic_linewidth_percent_of_frequency": 0.84, "cubic_forces_at_classical_thermal_displacements_percent_of_harmonic": 18, "four_phonon_percent_of_heat_carrying_phonons_scattering": 3, "tunnelling_percent_of_conductivity": 2}, "ground_state": {"method": "r²SCAN", "program": "dft", "energy_above_hull_meV_per_atom": 5, "magnetic_order": "ferromagnetic", "kind_of_order_is_decided_in_this_method": false}, "notes_on_the_results": {"notes": ["The conductivity would be 4% higher without four-phonon scattering, and 1% lower in the relaxation-time approximation.", "Our own correction for the longest sound waves, which phono3py's mesh samples poorly, gives 13% of the conductivity.", "The grains' walls are taken to scatter every phonon. The conductivity in grains includes 0.13 W/(m K) of tunnelling, which was calculated again with the walls' scattering added to the modes' widths.", "By the fitted force constants, the lowest optical mode at Γ is 86 cm⁻¹, with 48% of its kinetic energy on Se (33% on Se1 and 16% on Se2) and 42% on Sn; and the lowest mode of the waves that double the cell, at L, is 43 cm⁻¹, moving the atoms mostly across the wavevector, with 68% of its kinetic energy on Se (37% on Se2 and 32% on Se1) and 23% on Cr. A mode can be low because its atoms are heavy, so these shares needn't show which atom is held most loosely.", "A separate calculation of its harmonic spectrum, by frozen waves, found no imaginary mode at its own wavevectors.", "The remaining notes are on the crystal's structure and ground state.", "The magnetic order is undecided, since the lowest states are too close to rank with confidence.", "Spin–orbit coupling takes the ground state's density of states at the Fermi level from 0.14 to 0.00 per eV per atom."]}, "run_times": {"this_property": ["Drawing of randomly displaced supercells: 1 s on 4 vCPUs (AMD EPYC).", "r²SCAN single point, 64 runs (spin-polarised): from 44 s (39 atoms, 24 k-points) to 3.2 min (65 atoms, 30 k-points) on 16 vCPUs, summing to 98 min.", "phono3py and FourPhonon, phonon Boltzmann transport with three-phonon scattering and randomly sampled four-phonon processes, after a fit of force constants to given forces (13 atoms, 729 three-phonon q-points): 60 s on 16 vCPUs (Intel Xeon).", "Together these used 26 vCPU-hours."]}}